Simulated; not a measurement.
{"title": "the first reaction of Br₂ near the Ge–Ge back bond of (*Ge)₃GeBr, on Ge(111), with one Br on each top Ge atom", "sort": "an etchant's first reaction at a bond", "process": "chemical etching, by neutral molecules or atoms in a vacuum, with no ions, light or solvent", "equation": "the surface + Br₂(g) → Br (on a further Br70) + Br (on its neighbour Br64 and a further Br70), with none of the surface's bonds parted", "notation": "A star marks an atom that is bound to the rest of the solid, a dot a dangling bond, and (g) one molecule or atom in the gas.", "surface": "Ge(111), with one Br on each top Ge atom. It was made from the H-ended face, with Br in place of each H.", "molecules": ["Br₂, bromine"], "method": {"slab": "The slab was cut from the bulk crystal, with 3 bilayers and an H-capped back. The lowest bilayer and its H are held. For this record DFT relaxed all but the 27 held atoms of the slab's 72 (Ge₅₄H₉Br₉), in a periodic cell of 12.00 by 12.00 Å at 120° (1.25 nm²) that is 30 Å high. The cell's sides and the held atoms' places were set beforehand, with our DFT code, another plane-wave PAW code.", "dft": "Plane-wave PAW DFT in VASP 6.6.1, with a cutoff of 500 eV, a 2×2 mesh of k-points shifted from Γ by 0.5 and 0.5 of a step, Gaussian smearing of 0.01 eV and a dipole correction. Each gas is one molecule in a box, at the same cutoff. The PAW datasets are VASP's Br_GW, Ge_GW, Ge_d and H_GW, whose projectors are applied in real space on slabs. Of an element's two, the one with the d shell as valence is for its atoms in the bonds that the search named, those that leave, those bound to N, O or F before the step, and a gas's. Structures were converged on r²SCAN+rVV10's own forces, to 0.045 eV/Å unless a doubt says otherwise, by our optimiser, in which a learned potential only chooses the next point. Each energy is then a single point from a fresh start, with its total moment held at a whole number. Where a closed shell on a slab had orbitals that polarise easily, or a narrow gap, a start with opposed moments was tried too, and a triplet if that won, if the gap was narrow or, in r²SCAN+rVV10, if one atom had filled and empty levels close together. A molecule with a small gap was tried at other total moments. Other methods began from r²SCAN+rVV10's moments, and on a slab kept an open shell's total. The lowest state is given, and that search can miss a lower one. The values in HSE06-D3(BJ), rev-vdW-DF2 and RPBE are such single points on r²SCAN+rVV10's structures, and not those methods' own minima or saddles. RPBE has no dispersion term, so can put a state that dispersion binds, as it does a large adsorbed molecule, far too high. Short launches in RPBE start each run, seed its spins, and print the charges of r²SCAN+rVV10's orbitals, which they then hold still. Their energies and forces, of which VASP can warn, aren't used. HSE06's exact exchange is on VASP's coarser grid (PRECFOCK = Fast), which by an estimate puts about 1% of such cases off by 0.02 to 0.05 eV, or over 10% of a small value.", "search": "Paths were searched with the potential PET-MAD (PET-MAD-S 1.6, learned from r²SCAN without spin), with D3(BJ) added. From 7 choices of reacting atoms it relaxed 107 poses with the bonds half made, tried to climb from 16 of them to saddles, and drove the bonds from 10 other starts, and found 5 paths, repeats included. The choices were of these sorts: end on; side on. 3 of the lowest paths were then tried in DFT. The record gives one that runs downhill from the gas if there is one, and otherwise the lowest, preferring those without side reactions. Each saddle has a negative curvature in DFT, and was followed down on both sides. A lower path, or another reaction altogether, may exist. Any barrier between the gas and the path's start wasn't searched for in DFT. Beside those counts, a second search from 40 new starts, with another learned potential, offered DFT no further path. Paths that begin after some other reaction were refused. That was so for 9 of the first search's tries, so another reaction may come first.", "clusters": "A value “on a cluster” is the slab's in HSE06-D3(BJ), plus the named method's less HSE06-D3(BJ)'s on H10Br4Ge5, which is cut from each structure around the reacting atoms, with H on its 10 cut bonds. A gas is its own cluster. Those runs are PySCF's, all-electron and scalar-relativistic (X2C), with density fitting and no counterpoise correction. The functionals are in x2c-TZVPPall with added diffuse functions, and the VV10 and rVV10 terms are evaluated on densities that were converged without them. Whatever the cluster leaves out, such as most of a molecule's binding by dispersion, stays the hybrid's. As a test of the cut, the change from r²SCAN+rVV10 to HSE06-D3(BJ) in the barrier differs by 0.03 eV between cluster and slab, or 1% of that value. In six steps of deposition, ωB97M-V's values on a cluster lay a mean 0.07 eV (6%) from its values on the whole slab in our DFT code, mostly binding more, and 0.19 eV (25%) for one adsorption.", "zero_point_terms": "They are harmonic, from the vibrations of 7 atoms at and around the reacting bonds, with all the others held. DFT's are from central differences of 0.03 Å, which soften the turning of an X–H, so that a free H₂'s or HF's reads up to about 200i cm⁻¹. "}, "known_errors": ["Where 17 saddles from the same search were set against experiments, mostly for small molecules on silicon and metals, r²SCAN+rVV10's energy from the gas was off by 0.38 eV on average (70% of their mean size), and too low in 16. Against seven measured activation energies of eliminations from silanes, halodisilanes and germanes in the gas, r²SCAN+rVV10 with zero-point terms was off by 0.18 eV on average (8%), and missed our mark on the changes between like reactions (0.28 eV off, or about 100% of their mean size). On those molecules ωB97M-V (7%) and CCSD(T) (5%) met our marks. The highest step of one atom's removal didn't predict the measured activation energies of eight whole etches of Si and SiO₂, and missed our mark. Three of those, all by halogens or their atoms, had a stage for which no path to a stable product was found, and the other five were off by 0.8 eV on average (about 80%). These checks, and any counts of repeated searches, are from calculations in our DFT code, another code. The quickest 26 of 28 steps that were searched afresh in both codes had the same sort of outcome, though in one a search found only a part of the path. Their r²SCAN+rVV10 barriers and other energies differed by a mean 0.018 eV (under 2%), and by at most 0.05 eV but for two reaction energies (0.13 and 0.28 eV), whose searches probably found different products. The other 2 weren't compared.", "In a random 44 steps with a whole barrier, a harder search from another seed moved that by a mean 0.04 eV (3%), and lowered no highest saddle by over 0.05 eV, but in two it found only a barrier 0.3 or 0.5 eV (5 or 48%) higher. Of eight with a partial or stray path, it lowered one by 1.05 eV (75% of those barriers' mean). Of 11 with no barrier, it gave a saddle in one. ", "Energies are electronic ones, extrapolated to no smearing, with no zero-point, thermal or entropy terms and no spin–orbit coupling. They hold for this slab and coverage, and the slab's size wasn't varied for this case.", "Only this bond was searched, so the etchant may react more easily at another. "], "doubts": ["Some of these results are doubtful; see the notes after them."], "reacting_bonds": {"mechanism_searched": "A search for the cleavage of just this bond found no path from the whole etchant and surface. So this one asked only for one Br–Br bond's parting beside it, and the equation tells what followed.", "how_the_search_began": "end on", "bonds_to_break": ["Br73–Br74"], "pairs_that_the_search_drew_together": ["Ge46–Br73"]}, "outcome": "One saddle was found on the path.", "values": [{"quantity": "barrier", "definition": "The energy of the saddle less that of the path's start.", "eV": {"r²SCAN+rVV10": 2.13, "HSE06-D3(BJ)": 2.37, "rev-vdW-DF2": 1.74, "RPBE": 2.35, "ωB97M-V on a cluster": 2.94}}, {"quantity": "saddle's energy from the gas", "definition": "The energy of the saddle less that of the reactants apart. It's negative where the saddle lies below the gas's level.", "eV": {"r²SCAN+rVV10": 1.91, "HSE06-D3(BJ)": 2.11, "rev-vdW-DF2": 1.49, "RPBE": 2.4, "ωB97M-V on a cluster": 2.74}}, {"quantity": "reverse barrier", "definition": "The energy of the saddle less that of the path's end.", "eV": {"r²SCAN+rVV10": 0.34, "HSE06-D3(BJ)": 0.36, "rev-vdW-DF2": 0.36, "RPBE": 0.34, "ωB97M-V on a cluster": 0.25}}, {"quantity": "largest rise", "definition": "Each method's own largest rise from one state to a later one, between the reactants and the products, among the states that it calculated. In r²SCAN+rVV10 it's from the path's start to the saddle.", "eV": {"r²SCAN+rVV10": 2.13, "HSE06-D3(BJ)": 2.37, "rev-vdW-DF2": 1.74, "RPBE": 2.4, "ωB97M-V on a cluster": 2.94}}, {"quantity": "adsorption energy", "definition": "The energy of the path's start less that of the reactants apart. It's negative where the gas binds, before it reacts. Only places near the reacting sites were searched.", "eV": {"r²SCAN+rVV10": -0.23, "HSE06-D3(BJ)": -0.25, "rev-vdW-DF2": -0.24, "RPBE": 0.05, "ωB97M-V on a cluster": -0.2}}, {"quantity": "reaction energy", "definition": "The energy of the path's end less that of the reactants apart. It's negative where the step releases energy. The product is the minimum in which this path ends, and may not be the lowest.", "eV": {"r²SCAN+rVV10": 1.57, "HSE06-D3(BJ)": 1.75, "rev-vdW-DF2": 1.14, "RPBE": 2.06, "ωB97M-V on a cluster": 2.49}}], "states": {"about": "All of these are r²SCAN+rVV10's, unless a key names another method. An atom's number is its place in the cell, and a bonded neighbour is any atom within about 1.3 times the sum of the covalent radii, which at a saddle can be a mere contact. Energies count from the surface before the step, with any arriving gas far away. An imaginary wavenumber is from DFT's curvature along a direction that the optimiser's model gave, so its size is roughly a lower limit. A slab's gap and edges are those of the whole thin slab at its k-points, surface states and underside included, so they aren't the material's own. Those points omit Γ, so they can overstate even the slab's gap, and serve only to compare states. Where a molecule has no bound empty level, its LUMO is a state of its box. The dipole is the whole cell's, and is positive where its positive end is on top. Bader's charges are left out where their basins were doubtful, and on a slab with covalent bonds between like atoms, where their signs can mislead. Hirshfeld's are on another scale, and are usually several times smaller. ", "in_order": [{"state": "the surface before the step", "is": "a minimum", "bonded_neighbours_Å": {"Ge46": "Br64 2.31, Ge40 2.44, Ge39 2.44, Ge37 2.44"}, "hirshfeld_charges_e": {"Ge46": 0.09}, "gap_eV": {"r²SCAN+rVV10": 1.31, "HSE06-D3(BJ)": 1.68}, "band_edges_from_the_vacuum_eV": {"r²SCAN+rVV10": {"highest_filled": -5.82, "lowest_empty": -4.51}, "HSE06-D3(BJ)": {"highest_filled": -6.07, "lowest_empty": -4.39}}, "dipole_e_Å": -0.88}, {"state": "the arriving gas", "is": "a molecule of Br₂", "lengths_Å": {"Br73–Br74": 2.29}, "bonded_neighbours_Å": {"Br73": "Br74 2.29", "Br74": "Br73 2.29"}, "hirshfeld_charges_e": {"Br73": 0.0, "Br74": 0.0}, "homo_lumo_gap_eV": {"r²SCAN+rVV10": 2.64, "HSE06-D3(BJ)": 3.7}}, {"state": "the path's start", "is": "a minimum", "energy_eV": -0.23, "lengths_Å": {"Br73–Br74": 2.3, "Ge46–Br73": 5.27}, "bonded_neighbours_Å": {"Ge46": "Br64 2.33, Ge39 2.44, Ge40 2.44, Ge37 2.44", "Br73": "Br74 2.30", "Br74": "Br73 2.30"}, "hirshfeld_charges_e": {"Ge46": 0.09, "Br73": -0.01, "Br74": -0.02}, "gap_eV": {"r²SCAN+rVV10": 1.3, "HSE06-D3(BJ)": 1.67}, "dipole_e_Å": -0.98}, {"state": "the saddle", "is": "a saddle", "energy_eV": 1.91, "lengths_Å": {"Br73–Br74": 3.25, "Ge46–Br73": 3.65}, "bonded_neighbours_Å": {"Ge46": "Br64 2.42, Ge40 2.43, Ge39 2.44, Ge37 2.46", "Br73": "Br64 2.57, Br70 2.66", "Br74": "Br70 2.86"}, "hirshfeld_charges_e": {"Ge46": 0.09, "Br73": 0.0, "Br74": -0.35}, "gap_eV": {"r²SCAN+rVV10": 0.65, "HSE06-D3(BJ)": 1.1}, "dipole_e_Å": -1.61, "other_bonds_since_the_reactants": "Br64–Br73, Br70–Br73 and Br70–Br74 formed"}, {"state": "the path's end", "is": "a minimum", "energy_eV": 1.57, "lengths_Å": {"Br73–Br74": 4.12, "Ge46–Br73": 3.62}, "bonded_neighbours_Å": {"Ge46": "Br64 2.40, Ge40 2.43, Ge39 2.44, Ge37 2.46", "Br73": "Br70 2.48, Br64 2.68", "Br74": "Br70 2.65"}, "hirshfeld_charges_e": {"Ge46": 0.08, "Br73": 0.01, "Br74": -0.3}, "gap_eV": {"r²SCAN+rVV10": 1.04, "HSE06-D3(BJ)": 1.5}, "dipole_e_Å": -1.39, "other_bonds_since_the_reactants": "Br64–Br73, Br70–Br73 and Br70–Br74 formed"}]}, "structures": {"about": "Positions in Å of the reacting groups and the atoms that hold them, with the vacuum along +z. The minima and saddles are r²SCAN+rVV10's. The slab is periodic in its plane, so two bonded atoms may be printed a cell apart.", "the path's start": "Ge37 1.99 8.09 14.07; Ge39 4.00 4.61 14.07; Ge40 6.00 8.08 14.07; Ge46 4.00 6.92 14.84; Br64 4.11 6.94 17.16; Br70 0.03 6.93 17.15; Br73 2.39 6.86 19.86; Br74 1.81 6.84 22.08", "the saddle": "Ge37 1.96 8.04 14.21; Ge39 4.02 4.58 14.08; Ge40 6.04 8.10 14.02; Ge46 4.07 6.91 14.78; Br64 4.56 6.93 17.14; Br70 -0.52 7.01 17.31; Br73 2.09 6.97 17.85; Br74 -0.19 7.32 20.13", "the path's end": "Ge37 1.93 8.05 14.19; Ge39 4.00 4.60 14.08; Ge40 6.02 8.10 14.03; Ge46 4.04 6.93 14.79; Br64 4.50 6.94 17.15; Br70 -0.60 6.94 17.56; Br73 1.88 6.92 17.70; Br74 -1.50 6.94 20.06"}, "notes_on_the_results": {"doubts": ["DFT also followed a path whose top lies 0.49 eV lower. It was passed over for a side reaction or for its product, so there may be an easier way."]}, "run_times": ["search for the step's paths with the learned potential PET-MAD and D3(BJ), 2 runs (74 atoms): 1,429 to 3,433 s each on 16 vCPUs (AMD EPYC).", "starts for a second search with the learned potential PET-MAD and D3(BJ), 2 runs (74 atoms): 205 to 277 s each on 8 vCPUs (AMD EPYC).", "searches for saddles and their ends with a learned potential, and not DFT, 2 runs (74 atoms): 114 to 321 s each on one shared H100.", "search for the lowest product with the learned potential PET-MAD and D3(BJ) (74 atoms): 246 s on 16 vCPUs (AMD EPYC).", "single points of a molecule or a capped cluster in HSE06-D3(BJ), ωB97M-V, r²SCAN+rVV10, in a triple-zeta basis, in PySCF, 4 runs (17 to 19 atoms): 166 to 394 s each on 16 vCPUs (AMD EPYC).", "single points of a molecule or a capped cluster in HSE06-D3(BJ), ωB97M-V, r²SCAN+rVV10, in a triple-zeta basis, in PySCF (2 atoms): 13 s on 8 vCPUs (Intel Xeon).", "search for open lines to the bond with the learned potential PET-MAD and D3(BJ) (74 atoms): 309 s on 16 vCPUs (AMD EPYC).", "search for an intact product with the learned potential PET-MAD and D3(BJ) (74 atoms): 402 s on 16 vCPUs (AMD EPYC)."]}